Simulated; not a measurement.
{"material": "Mo(110) on Sr-ended SrZrO₃(010) (orthorhombic perovskite structure)", "family": "metal films on oxides and halides", "design": {"metal": "Mo(110)", "substrate": "SrZrO3(010):Sr"}, "interface": "Mo(110) on Sr-ended SrZrO₃(010) (orthorhombic perovskite structure)", "metal_structure": "bcc", "model": "A clean film on a clean face, at 0 K. It is strained to a common cell with at least six of its atoms to a layer, and never to a smaller one or a multiple of that, even where the two lattices match, so it usually meets the face at many different sites. The work of adhesion is the work to part them, or twice the metal's surface energy if that is less. The contact angle follows from it by the Young–Dupré equation.", "method": "r²SCAN+rVV10 with PAW at 450 eV, in the DFT code. The learned potential PET-MAD searched for the face's reconstruction and the film's placing, and DFT relaxed the lowest that it found, with the ceramic's lower half held and the film's outer layers rigid. There is no dipole correction. Each material's crystal and surface energy, and an insulator's band edges, were calculated once beforehand, and aren't among this design's timed runs.", "check_against_measurements": {"summary": "The work of adhesion was compared with published wetting, mostly read at second hand (Harding 1970, Ogino 1973, Li 1992, Gladkikh 2015, and others). Nearly all is of liquid drops, whose works were divided by 0.78, the median ratio of the liquids' measured tensions to the calculated surface energies. On 46 pairs, changes were 0.73 J/m² off, against 0.84 for predicting none, but changes of substrate alone were no better than predicting none, and Fe, Co and Ni on silica came out about 1 J/m² too low. So the least change is supported only for a change of metal. A single contact angle, fitted to all pairs, does better, at 0.60. Pairs that reacted in the laboratory were left out, though some are allowed here, such as Ti on MgO. The angle was not scored, and the height and the barrier are unchecked. Three pairs that were found later, on Y₂O₃ and BaTiO₃, were missed by 0.4 to 0.6 J/m², and leave those figures nearly as they are. Only 16 of the listed crystals were compared, so the rest are unchecked, as are films of Sb, Bi and compounds.", "properties": {"work of adhesion": {"bar": "missed, with an error in a change of 0.73 J/m² where at most 0.45 was allowed, and 73% of signs right where 80% were needed", "least_change_taken_as_resolved": "0.8 J/m²"}}, "failed": {"a work of adhesion's change between two substrates": "an error in a change of 0.68 J/m², against a bar of 0.45 and 0.60 for predicting no change"}}, "warnings": ["This face's ending names its highest atoms, or an ionic crystal's highest cation, which needn't make up its whole outer plane."], "work_of_adhesion_J_per_m2": 1.19, "work_to_part_J_per_m2": 1.19, "work_to_part_before_sides_relax_J_per_m2": 2.06, "work_to_part_by_PET_MAD_J_per_m2": 0.88, "given_back_as_sides_relax_J_per_m2": {"film": 0.61, "ceramic": 0.26}, "contact_angle_degrees": 130, "metal_surface_energy_J_per_m2": 3.37, "ceramic_surface_energy_mean_of_both_faces_J_per_m2": 1.45, "first_layer_above_highest_ceramic_atom_angstrom": 2.43, "first_layer_to_nearest_ceramic_atom": {"Mo–Sr": {"least_angstrom": 3.04, "mean_angstrom": 3.28, "film_atoms": 15, "film_atoms_near_the_least": 12, "near_means_within_angstrom": 0.35}, "Mo–O": {"least_angstrom": 2.07, "mean_angstrom": 3.02, "film_atoms": 15, "film_atoms_near_the_least": 5, "near_means_within_angstrom": 0.35}, "Mo–Zr": {"least_angstrom": 4.2, "mean_angstrom": 4.81, "film_atoms": 15, "film_atoms_near_the_least": 5, "near_means_within_angstrom": 0.35}}, "in_the_top_angstrom_of_a_cell_of_the_bare_face": "2 O and 2 Sr", "area_angstrom2": 100.9, "film_principal_strains": [0.0083, -0.045], "angle_as_laid_between_film_shortest_in_plane_bond_and_face_shortest_repeat_degrees": 8.2, "k_mesh": [3, 2, 1], "electron_barrier_with_HSE06_edges_eV": 1.16, "ceramic_HSE06_gap_on_its_mesh_eV": 5.34, "barrier_range_over_the_middle_atoms_eV": 0.71, "barrier_definition": "The bulk's HSE06 conduction edge, lined up on the electrostatic potential at the slab's middle atoms, less the slab's r²SCAN+rVV10 Fermi level. The range is the span of those atoms' line-ups. That span is between single sites of a thin, relaxed slab, and isn't the mean's error. In 173 test designs the innermost atoms alone moved the mean by at most about 0.25 eV.", "bulk_HSE06_and_r2SCAN_edges_seconds_on_16_CPUs": 61, "crystals": ["SrZrO₃ is indexed in Pnma, with a = 5.824 Å, b = 8.187 Å, c = 5.776 Å, as DFT relaxed it. It started from the Crystallography Open Database's entry 1528398, which PET-MAD relaxed first."], "structure_relaxed_by_PET_MAD": {"cell_angstrom": [[5.776, 5.824, 0.0], [-11.552, 5.824, 0.0], [0.0, 0.0, 26.703]], "elements": ["Sr", "Sr", "Sr", "Sr", "Sr", "Sr", "O", "O", "O", "O", "O", "O", "O", "O", "O", "O", "O", "O", "Zr", "Zr", "Zr", "Zr", "Zr", "Zr", "O", "O", "O", "O", "O", "O", "Sr", "Sr", "Sr", "Sr", "Sr", "Sr", "O", "O", "O", "O", "O", "O", "O", "O", "O", "O", "O", "O", "Zr", "Zr", "Zr", "Zr", "Zr", "Zr", "O", "O", "O", "O", "O", "O", "Mo", "Mo", "Mo", "Mo", "Mo", "Mo", "Mo", "Mo", "Mo", "Mo", "Mo", "Mo", "Mo", "Mo", "Mo", "Mo", "Mo", "Mo", "Mo", "Mo", "Mo", "Mo", "Mo", "Mo", "Mo", "Mo", "Mo", "Mo", "Mo", "Mo", "Mo", "Mo", "Mo", "Mo", "Mo", "Mo", "Mo", "Mo", "Mo", "Mo", "Mo", "Mo", "Mo", "Mo", "Mo", "Mo", "Mo", "Mo", "Mo", "Mo", "Mo", "Mo", "Mo", "Mo", "Mo", "Mo", "Mo", "Mo", "Mo", "Mo"], "positions_angstrom": [[-2.839, 5.902, 11.592], [-8.695, 5.746, 11.634], [2.937, 5.701, 11.659], [0.005, 8.633, 11.67], [-5.71, 8.581, 11.588], [-0.089, 2.898, 11.682], [-2.613, 3.404, 11.958], [-2.526, 8.852, 11.905], [-8.169, 8.489, 11.904], [5.464, 5.37, 11.946], [-0.433, 6.06, 11.821], [-6.198, 5.873, 11.897], [1.605, 7.196, 10.129], [-4.228, 7.191, 10.039], [-10.072, 7.178, 10.116], [-4.498, 4.254, 10.022], [-4.439, 10.074, 9.995], [1.356, 4.265, 10.196], [-2.912, 2.988, 9.838], [-2.866, 8.767, 9.79], [-8.668, 8.703, 9.874], [-5.797, 5.837, 9.822], [-5.787, 11.602, 9.834], [0.024, 5.862, 9.87], [-1.54, 4.498, 9.496], [-7.379, 4.539, 9.498], [4.16, 4.498, 9.523], [-1.352, 1.567, 9.813], [-1.303, 7.446, 9.489], [-7.096, 7.415, 9.458], [2.927, 6.005, 7.75], [-2.849, 6.005, 7.75], [-8.625, 6.005, 7.75], [-0.039, 3.093, 7.75], [-5.815, 3.093, 7.75], [-5.815, 8.917, 7.75], [-3.323, 2.802, 7.75], [-3.323, 8.626, 7.75], [2.453, 2.802, 7.75], [-5.341, 5.714, 7.75], [-11.118, 5.714, 7.75], [0.435, 5.714, 7.75], [-1.344, 1.547, 6.087], [-1.344, 7.371, 6.087], [-7.12, 7.371, 6.087], [-1.545, 4.459, 6.086], [-7.321, 4.459, 6.086], [4.231, 4.459, 6.086], [-5.714, 5.855, 5.811], [-11.49, 5.855, 5.811], [0.062, 5.855, 5.811], [-2.95, 2.943, 5.811], [-2.95, 8.767, 5.811], [2.826, 2.943, 5.811], [-4.481, 4.221, 5.501], [-4.481, 10.045, 5.501], [1.296, 4.221, 5.501], [1.592, 7.133, 5.5], [-4.184, 7.133, 5.5], [-9.96, 7.133, 5.5], [2.761, 4.585, 14.643], [-1.117, 6.55, 14.407], [-0.015, 4.252, 14.625], [1.19, 1.872, 14.627], [-4.996, 8.561, 14.595], [-3.818, 6.148, 14.586], [-2.715, 3.675, 13.956], [-1.536, 1.49, 14.619], [-6.049, 10.981, 13.942], [-7.902, 8.234, 14.038], [-6.286, 5.807, 14.009], [-5.383, 3.526, 14.626], [1.567, 6.981, 14.645], [-9.189, 5.393, 14.628], [-2.486, 8.867, 13.983], [3.54, 5.964, 16.751], [-0.458, 7.917, 16.69], [0.766, 5.591, 16.731], [1.992, 3.247, 16.725], [-4.212, 9.868, 16.675], [-3.053, 7.535, 16.698], [-1.926, 5.21, 16.696], [-0.794, 2.898, 16.715], [0.414, 0.537, 16.739], [-6.895, 9.466, 16.673], [-5.8, 7.153, 16.662], [-4.612, 4.811, 16.688], [-3.462, 2.486, 16.727], [-8.375, 6.757, 16.684], [-7.296, 4.426, 16.657], [2.715, 4.62, 18.98], [-1.136, 6.562, 18.98], [0.02, 4.232, 18.98], [1.175, 1.902, 18.98], [-4.986, 8.503, 18.98], [-3.831, 6.173, 18.98], [-2.676, 3.844, 18.98], [-1.52, 1.514, 18.98], [-6.141, 10.833, 18.98], [-7.682, 8.115, 18.98], [-6.526, 5.785, 18.98], [-5.371, 3.455, 18.98], [1.56, 6.95, 18.98], [-9.222, 5.397, 18.98], [-2.291, 8.891, 18.98], [3.486, 5.979, 21.203], [-0.365, 7.921, 21.203], [0.79, 5.591, 21.203], [1.945, 3.261, 21.203], [-4.216, 9.862, 21.203], [-3.061, 7.532, 21.203], [-1.906, 5.203, 21.203], [-0.75, 2.873, 21.203], [0.405, 0.543, 21.203], [-6.912, 9.474, 21.203], [-5.756, 7.144, 21.203], [-4.601, 4.814, 21.203], [-3.446, 2.484, 21.203], [-8.452, 6.756, 21.203], [-7.297, 4.426, 21.203]]}, "structure_relaxed_by_DFT": {"cell_angstrom": [[5.776, 5.824, 0.0], [-11.552, 5.824, 0.0], [0.0, 0.0, 26.703]], "elements": ["Sr", "Sr", "Sr", "Sr", "Sr", "Sr", "O", "O", "O", "O", "O", "O", "O", "O", "O", "O", "O", "O", "Zr", "Zr", "Zr", "Zr", "Zr", "Zr", "O", "O", "O", "O", "O", "O", "Sr", "Sr", "Sr", "Sr", "Sr", "Sr", "O", "O", "O", "O", "O", "O", "O", "O", "O", "O", "O", "O", "Zr", "Zr", "Zr", "Zr", "Zr", "Zr", "O", "O", "O", "O", "O", "O", "Mo", "Mo", "Mo", "Mo", "Mo", "Mo", "Mo", "Mo", "Mo", "Mo", "Mo", "Mo", "Mo", "Mo", "Mo", "Mo", "Mo", "Mo", "Mo", "Mo", "Mo", "Mo", "Mo", "Mo", "Mo", "Mo", "Mo", "Mo", "Mo", "Mo", "Mo", "Mo", "Mo", "Mo", "Mo", "Mo", "Mo", "Mo", "Mo", "Mo", "Mo", "Mo", "Mo", "Mo", "Mo", "Mo", "Mo", "Mo", "Mo", "Mo", "Mo", "Mo", "Mo", "Mo", "Mo", "Mo", "Mo", "Mo", "Mo", "Mo"], "positions_angstrom": [[-2.854, 5.873, 11.544], [-8.701, 5.779, 11.602], [2.944, 5.692, 11.616], [0.017, 8.649, 11.629], [-5.763, 8.608, 11.545], [-0.108, 2.914, 11.632], [-2.578, 3.383, 11.936], [-2.463, 8.804, 11.88], [-8.181, 8.477, 11.86], [5.422, 5.384, 11.918], [-0.463, 6.113, 11.832], [-6.246, 5.902, 11.878], [1.601, 7.2, 10.127], [-4.243, 7.206, 10.035], [-10.104, 7.201, 10.108], [-4.482, 4.278, 10.028], [-4.42, 10.092, 10.008], [1.35, 4.286, 10.194], [-2.909, 2.986, 9.845], [-2.863, 8.763, 9.793], [-8.675, 8.706, 9.878], [-5.804, 5.847, 9.806], [-5.79, 11.604, 9.828], [0.018, 5.874, 9.868], [-1.529, 4.501, 9.504], [-7.366, 4.53, 9.486], [4.163, 4.494, 9.505], [-1.363, 1.565, 9.771], [-1.311, 7.44, 9.459], [-7.111, 7.408, 9.436], [2.927, 6.005, 7.75], [-2.849, 6.005, 7.75], [-8.625, 6.005, 7.75], [-0.039, 3.093, 7.75], [-5.815, 3.093, 7.75], [-5.815, 8.917, 7.75], [-3.323, 2.802, 7.75], [-3.323, 8.626, 7.75], [2.453, 2.802, 7.75], [-5.341, 5.714, 7.75], [-11.118, 5.714, 7.75], [0.435, 5.714, 7.75], [-1.344, 1.547, 6.087], [-1.344, 7.371, 6.087], [-7.12, 7.371, 6.087], [-1.545, 4.459, 6.086], [-7.321, 4.459, 6.086], [4.231, 4.459, 6.086], [-5.714, 5.855, 5.811], [-11.49, 5.855, 5.811], [0.062, 5.855, 5.811], [-2.95, 2.943, 5.811], [-2.95, 8.767, 5.811], [2.826, 2.943, 5.811], [-4.481, 4.221, 5.501], [-4.481, 10.045, 5.501], [1.296, 4.221, 5.501], [1.592, 7.133, 5.5], [-4.184, 7.133, 5.5], [-9.96, 7.133, 5.5], [2.747, 4.602, 14.587], [-1.102, 6.536, 14.311], [0.012, 4.239, 14.573], [1.21, 1.902, 14.558], [-4.995, 8.59, 14.541], [-3.807, 6.104, 14.535], [-2.737, 3.711, 14.032], [-1.515, 1.492, 14.551], [-6.042, 10.959, 13.97], [-7.734, 8.159, 14.2], [-6.348, 5.817, 13.979], [-5.382, 3.52, 14.573], [1.546, 6.934, 14.558], [-9.184, 5.335, 14.567], [-2.419, 8.86, 13.971], [3.535, 5.967, 16.669], [-0.428, 7.915, 16.635], [0.771, 5.592, 16.675], [1.984, 3.248, 16.672], [-4.206, 9.864, 16.647], [-3.034, 7.532, 16.631], [-1.919, 5.199, 16.638], [-0.785, 2.887, 16.656], [0.425, 0.541, 16.679], [-6.888, 9.471, 16.637], [-5.786, 7.146, 16.611], [-4.601, 4.811, 16.646], [-3.456, 2.483, 16.669], [-8.373, 6.754, 16.628], [-7.293, 4.422, 16.632], [2.72, 4.619, 18.909], [-1.13, 6.56, 18.909], [0.025, 4.231, 18.909], [1.18, 1.901, 18.909], [-4.981, 8.502, 18.909], [-3.826, 6.172, 18.909], [-2.671, 3.842, 18.909], [-1.516, 1.512, 18.909], [-6.136, 10.832, 18.909], [-7.677, 8.113, 18.909], [-6.522, 5.784, 18.909], [-5.366, 3.454, 18.909], [1.565, 6.949, 18.909], [-9.217, 5.395, 18.909], [-2.286, 8.89, 18.909], [3.49, 5.978, 21.132], [-0.36, 7.919, 21.132], [0.795, 5.59, 21.132], [1.95, 3.26, 21.132], [-4.211, 9.861, 21.132], [-3.056, 7.531, 21.132], [-1.9, 5.201, 21.132], [-0.745, 2.872, 21.132], [0.41, 0.542, 21.132], [-6.906, 9.472, 21.132], [-5.751, 7.143, 21.132], [-4.596, 4.813, 21.132], [-3.441, 2.483, 21.132], [-8.447, 6.754, 21.132], [-7.292, 4.425, 21.132]]}, "run_times": ["search of a film's placings with PET-MAD (120 atoms): 123 s on 16 vCPUs (Intel Xeon).", "r²SCAN+rVV10 relaxation of a slab, 5 runs (60 to 120 atoms): 44 to 663 s each on 16 vCPUs (AMD EPYC, Intel Xeon).", "r²SCAN+rVV10 levels of a slab (120 atoms): 69 s on 16 vCPUs (AMD EPYC)."]}